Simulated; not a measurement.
{"formula": "RbAuBr2", "space_group": "R-3m", "property": "effective masses", "method": {"name": "r²SCAN+rVV10 without spin–orbit coupling or phonons, as the bare bands' conductivity masses, averaged over each edge's carriers at 300 K", "program": "The DFT code and BoltzTraP2 26.3.1", "known_error": "In our tests against HSE06 with spin–orbit coupling, r²SCAN's mean masses were 8% off for the electrons of 12 semiconductors and 13% off for the holes of nine, which were mostly too light."}, "notes": ["A carrier's mass is the harmonic mean over directions.", "The distance to the next band is the least at one k-point, among the states within 0.1 eV of the edge.", "Spin–orbit coupling on its heavy atoms can change the masses markedly.", "Spin–orbit coupling splits a degenerate valence top, and can make the holes' density-of-states mass lighter.", "Coordinates of k are in the reciprocal axes of the conventional cell.", "The remaining notes are on the crystal's structure and ground state.", "In our tests on compounds of Rh, Ir, Pd, Pt or Au with oxygen or a halogen, the gap in r²SCAN+rVV10 was typically 30 to 50% narrower than HSE06's, which may itself be too wide.", "With spin–orbit coupling a gap in r²SCAN+rVV10 is usually too narrow, so it needn't be nearer the real one than the gap without."], "structure": {"cell": {"a": 5.422, "c": 22.534}, "sites": [["Rb", "3a", 0, 0, 0], ["Au", "3b", 0, 0, 0.5], ["Br", "6c", 0, 0, 0.3938]], "relaxed_in": "r²SCAN+rVV10", "starting_structure": "a calculated one from the Alexandria database"}, "values": {"electron_mass_mₑ": 0.61, "electron_masses_by_direction_mₑ": {"in the ab plane": 0.83, "along c": 0.4}, "electron_density_of_states_mass_mₑ": 0.63, "effective_density_of_conduction_states_at_300_K_per_cm3": 1.3e+19, "conduction_bottom_at": "Γ", "distance_to_the_next_conduction_band_eV": 2.86, "hole_mass_mₑ": 2.7, "hole_masses_by_direction_mₑ": {"in the ab plane": 7.3, "along c": 1.2}, "hole_density_of_states_mass_mₑ": 5.6, "effective_density_of_valence_states_at_300_K_per_cm3": 3.3e+20, "valence_top_at": "zone-boundary point k = (0, 0, 1.5)", "distance_to_the_next_valence_band_eV": 0.0}, "ground_state": {"method": "r²SCAN+rVV10", "program": "dft", "energy_above_hull_meV_per_atom": 164, "magnetic_order": "none"}, "notes_on_the_results": {"notes": ["Two bands meet at the valence top, to within 5 meV."]}, "run_times": {"this_property": ["r²SCAN+rVV10 single point with band energies, 2 runs (4 atoms, 49 k-points): 10 s (bands at 12 k-points) and 15 s (bands at 40 k-points) on 4 vCPUs (Intel Xeon).", "r²SCAN+rVV10 single point with band energies, 4 runs (4 atoms, 49 k-points): from 6 s (bands at 244 k-points) to 15 s (bands at 320 k-points) on 16 vCPUs (Intel Xeon), summing to 38 s.", "BoltzTraP2, band interpolation and Boltzmann transport (4 atoms, 3 bands, 515 irreducible k-points): 17 s on 4 vCPUs (Intel Xeon).", "Together these used 13 vCPU-minutes."]}}